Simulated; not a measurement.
{"formula": "Cs2NaBi", "space_group": "P6_3/mmc", "property": "band gap", "method": {"name": "HSE06, without phonons or spin–orbit coupling, but for the values that name the coupling", "program": "dft", "known_error": "In our tests on 56 compounds of Tl, Pb or Bi, HSE06 without spin–orbit coupling missed the measured gap by 0.5 eV on average, and was usually too wide."}, "notes": ["The change that spin–orbit coupling makes to the gap is from HSE06 made self-consistent with it.", "The gap with the coupling is the one to compare with measurement.", "In our tests on 16 gaps under 4 eV, HSE06 with the coupling was 0.2 eV narrower than measured on average, and it can be 1 eV narrower in an ionic crystal.", "The remaining notes are on the crystal's structure and ground state.", "The ground state's two gaps alone don't show whether spin–orbit coupling has inverted the bands."], "caution": "Some of these results are doubtful; see the notes after them.", "structure": {"cell": {"a": 5.862, "c": 12.492}, "sites": [["Cs", "4f", "1/3", "2/3", 0.5855], ["Na", "2b", 0, 0, 0.25], ["Bi", "2c", "1/3", "2/3", 0.25]], "relaxed_in": "r²SCAN+rVV10", "starting_structure": "a calculated one from the Open Quantum Materials Database"}, "values": {"band_gap_eV": 0.6, "gap_type": "direct", "valence_top_at": "Γ", "conduction_bottom_at": "Γ", "least_direct_gap_eV": 0.6, "band_gap_with_spin_orbit_eV": 0.08, "least_direct_gap_with_spin_orbit_eV": 0.08}, "ground_state": {"method": "r²SCAN+rVV10", "program": "dft", "energy_above_hull_meV_per_atom": 0, "band_gap_eV": 0.48, "band_gap_with_spin_orbit_eV": 0.07, "magnetic_order": "none"}, "notes_on_the_results": {"notes": ["In so narrow a gap the coupling may have inverted the bands, which this calculation doesn't check."]}, "run_times": {"this_property": ["HSE06 single point with band energies, 3 runs (8 atoms): from 15 s (18 k-points, bands at 2 k-points) to 18 s (32 k-points, bands at 2 k-points) on 16 vCPUs, summing to 50 s.", "HSE06+SOC single point (8 atoms, 32 k-points): 86 s on 16 vCPUs (Intel Xeon).", "HSE06+SOC single point with band energies, 2 runs (8 atoms, 32 k-points, bands at 3 k-points): 96 s to 1.7 min each on 16 vCPUs (AMD EPYC).", "Together these used 89 vCPU-minutes."]}}